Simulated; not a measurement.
{"formula": "C8H14N4S", "space_group": "P-1", "property": "spin–orbit splittings at the band edges", "method": {"name": "r²SCAN with spin–orbit coupling", "program": "dft", "known_error": "In our tests on 11 semiconductors with no atom heavier than tellurium, r²SCAN's split-off energies were typically 5% under the measured ones (in Carrier and Wei, arXiv:cond-mat/0403409), while its gaps are usually too narrow, and its spin splittings have had only one test against measurement (Sakano et al., arXiv:1205.3005)."}, "notes": ["The bands, and so the gap, were made self-consistent with spin–orbit coupling, with no atom moved.", "The crystal has an inversion, which with time reversal keeps every level twofold, so no band's spins are split.", "Coordinates of k are in the reciprocal axes of the conventional cell.", "The remaining notes are on the crystal's structure and ground state.", "In a crystal of molecules, the gap in r²SCAN+rVV10 was typically 35 to 45% narrower than by G₀W₀ in our tests."], "structure": {"cell": {"a": 7.826, "b": 8.036, "c": 9.101, "alpha": 110.23, "beta": 102.81, "gamma": 106.92}, "sites": [["C", "2i", 0.0587, 0.261, 0.0534], ["C", "2i", 0.1048, 0.6941, 0.4568], ["C", "2i", 0.1157, 0.7908, 0.3443], ["C", "2i", 0.1958, 1.0063, 0.4219], ["C", "2i", 0.2637, 0.3576, 0.0839], ["C", "2i", 0.2579, 0.8544, 0.0729], ["C", "2i", 0.3956, 0.408, 0.2576], ["C", "2i", 0.3954, 0.5084, 0.7234], ["H", "2i", 0.0272, 0.7426, 0.5372], ["H", "2i", 0.0387, 0.5374, 0.3848], ["H", "2i", 0.1392, 0.0608, 0.3362], ["H", "2i", 0.1669, 0.0614, 0.5371], ["H", "2i", 0.2504, 0.7385, 0.5412], ["H", "2i", 0.3012, 0.2651, 0.987], ["H", "2i", 0.285, 0.4891, 0.0658], ["H", "2i", 0.3036, 0.943, 0.8878], ["H", "2i", 0.3514, 0.0624, 0.4569], ["H", "2i", 0.3012, 0.4609, 0.5956], ["H", "2i", 0.3649, 0.279, 0.2801], ["H", "2i", 0.3658, 0.5124, 0.3519], ["H", "2i", 0.3602, 0.6156, 0.8091], ["H", "2i", 0.3643, 0.3841, 0.7523], ["N", "2i", 0.0147, 0.8102, 0.8546], ["N", "2i", 0.0544, 0.6767, 0.1866], ["N", "2i", 0.0843, 0.768, 0.0834], ["N", "2i", 0.2081, 0.8798, 0.9339], ["S", "2i", 0.4765, 0.9054, 0.2002]], "relaxed_in": "r²SCAN+rVV10", "starting_structure": "a measured one from the Crystallography Open Database"}, "values": {"r²SCAN_gap_without_the_coupling_eV": 3.56, "r²SCAN_gap_with_the_coupling_eV": 3.56, "valence_top_at": "zone-boundary point k = (0.5, 0, −0.5)", "conduction_bottom_at": "near k = (0.35, 0.23, −0.31)", "valence_spin_splitting_meV": 0, "valence_spin_splitting_coefficient_α_eV_Å": 0, "conduction_spin_splitting_meV": 0, "conduction_spin_splitting_coefficient_α_eV_Å": 0}, "ground_state": {"method": "r²SCAN+rVV10", "program": "dft", "energy_above_hull_meV_per_atom": 195, "magnetic_order": "none"}, "notes_on_the_results": {"notes": ["Without the coupling, neither edge is a threefold level that lies clear of the other bands, so no split-off energy is given.", "The remaining notes are on the crystal's structure and ground state.", "Its volume ends 10% smaller than in the measured structure from which it began. The calculation leaves out thermal and zero-point expansion."]}, "run_times": {"this_property": ["r²SCAN single point, 2 runs (54 atoms): 5 s (3×3×3 k-mesh) and 14 s (80 k-points) on 16 vCPUs (AMD EPYC).", "r²SCAN single point with band energies, 3 runs (54 atoms, 3×3×3 k-mesh): from 7 s (bands at 45 k-points) to 19 s (bands at 93 k-points) on 16 vCPUs (AMD EPYC), summing to 33 s.", "r²SCAN+SOC single point with band energies (54 atoms, 3×3×3 k-mesh, with a search for the band edges over many further k-points): 20 s on 16 vCPUs (AMD EPYC).", "Together these used 19 vCPU-minutes."]}}